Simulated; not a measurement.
{"formula": "MgAg2In", "space_group": "Fm-3m", "property": "surface energy and work function", "of": {"face": "(1 1 1)", "terminations": ["half a plane of Ag, with Mg at 0.97 Å beneath it as cut", "half a plane of Ag, with In at 0.97 Å beneath it as cut"]}, "method": {"name": "r²SCAN on a slab", "program": "dft", "known_error": "In our r²SCAN tests, work functions were 0.2 eV too low on average and up to 0.7 (37 faces of 16 crystals), and five elements' mean surface energies within 21% of measurement; compounds' are untested."}, "notes": ["The surface stress is rough: in our test on one face of a metal, it went from 0.8 to 1.9 N/m with the mesh and the thickness.", "The cut leaves half of one plane on each side, and a face that ends in a whole plane can have very different values.", "The cut breaks 15.5 Ag–Ag (3.35 Å), 15.5 Ag–In (2.90 Å), 15.5 Mg–Ag (2.90 Å) and 15.5 Mg–In (3.35 Å) bonds per nm², for the two new faces together.", "The slab's two sides differ, so its energy and stress are their means, and any pair of numbers is in the order of the terminations.", "The slab is bare and stoichiometric. A learned potential (PET-OMat) chose its cut and starting positions, from which r²SCAN relaxed it, with its middle held. A reconstruction may have been missed, and no other thickness was tried."], "values": {"mean_surface_energy_J_per_m2": 0.97, "work_function_eV": [3.85, 4.14], "mean_tensile_surface_stress_averaged_over_directions_N_per_m": 1.1, "outer_atoms_move_out_from_slab_middle_A": [{"Ag": -0.35}, {"Ag": -0.4}]}, "structure": {"cell": {"a": 6.69}, "sites": [["Mg", "4a", 0, 0, 0], ["Ag", "8c", 0.25, 0.25, 0.25], ["In", "4b", 0.5, 0.5, 0.5]], "relaxed_in": "r²SCAN", "starting_structure": "a calculated one from the Materials Project", "slab": {"atoms": 32, "thickness_A": 15.5, "surface_cell": {"a": 4.73, "b": 8.19, "gamma": 90.0}}}, "ground_state": {"method": "r²SCAN", "program": "dft", "energy_above_hull_meV_per_atom": 0, "magnetic_order": "none"}, "notes_on_the_results": {"notes": ["Another cut of this face gives 1.04 J/m², as the mean of its two sides.", "Another cut of this face gives 1.02 J/m²."]}, "run_times": {"this_property": ["The learned potential PET-OMat, first guess at the structure, which DFT may not use (4 atoms): 11 s on 4 vCPUs (AMD EPYC).", "The learned potential PET-OMat, screening and relaxations of candidate slabs, 3 runs (at most 112 atoms): from 34 s (1 face) to 1.7 min (8 faces) on 16 vCPUs, summing to 2.9 min.", "r²SCAN relaxation in a fixed cell, 6 runs (cell with vacuum): from 16 s (16 atoms, 64 k-points, 5 steps) to 92 s (32 atoms, 40 k-points, 5 steps) on 16 vCPUs (AMD EPYC), summing to 4.9 min.", "r²SCAN single point, 8 runs: from 18 s (16 atoms, 144 k-points, cell with vacuum) to 1.7 min (32 atoms, 84 k-points, cell with vacuum) on 16 vCPUs (AMD EPYC), summing to 6.0 min.", "r²SCAN single point, 3 runs (4 atoms): from 30 s (2,448 k-points) to 50 s (3,024 k-points) on 4 vCPUs (AMD EPYC), summing to 1.8 min.", "Together these used 3.8 vCPU-hours.", "These runs were for 6 cuts of its faces together."]}}